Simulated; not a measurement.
{"step": "CH3C(O)CHCCHCH* → CH3C(O)CHCCHC* + H*", "face": "Ir(111)", "about": "Part of a network of reactions for the thermal atomic layer deposition of Ir on itself. The slab was cut from the crystal at rev-vdW-DF2's lattice (a = 3.859 Å), and is 11.1 Å thick, with its lowest 67% of atoms held. In rev-vdW-DF2's tests of this slab with Cl, CO and an adatom, a finer k-mesh than the energies' moved an energy of adsorption by up to 0.02 eV (1.0%), a wider cell (where the site was the same) by 0.05 eV (2.3%), and more held layers by 0.06 eV (2.9%), where the percentages are of those energies' mean size.", "method": "Plane-wave PAW DFT in our DFT code. rev-vdW-DF2 made the structures and vibrations, from starts that learned potentials proposed, and r²SCAN+rVV10, optB88-vdW and RPBE are single points on those structures. optB88-vdW is close kin to rev-vdW-DF2, so their agreement shows little, and RPBE has no dispersion, so it binds large fragments too weakly. A star marks what is adsorbed. Each fragment is alone in its cell on a clean face, where a film that grows is crowded and rough. Energies are electronic, with no zero-point energy unless they say so. The slab is Ir96, with its lowest 64 atoms held, in a cell of 1.03 nm² by 30 Å, with a dipole correction. Its k-mesh is 2×2 shifted for structures and 3×3 shifted for energies, which are extrapolated from a Gaussian smearing of 0.2 eV. Each energy had a search for lower electronic states. rev-vdW-DF2's also tested for a magnet, and the other methods have spin only where it found one. Wavenumbers are with the slab held still, so by the reduced mass the stretch of a bond to one of its atoms is too low, by up to about half where that atom is much the lighter. Reactants and products are each at their lowest found, and apart, from runs that aren't among those timed here. Atoms count as bonded within 1.22 times the sum of their covalent radii plus 0.1 Å, and hollows of different stacking aren't told apart.", "search": "The learned potential PET-MAD began 18 scans and 40 guesses with the bonds half made, and refined the lowest, which it also tried at 24 other places. Another learned potential climbed from 32 copies of the lowest tops. DFT tried 4 of the lowest paths, and a lower one may exist. Moves between sites and conformers are taken to be faster than the step. One calculator jumped between all these structures, which is the likely cause of any warning on its trajectory's energy.", "known_errors": ["Against 15 barriers of small molecules on Ru, Rh, Ir and NiAl, derived from measurements (three are those of functionals that match molecular beams, one of them RPBE), the mean absolute error was 0.41 eV (46% of the mean size) in rev-vdW-DF2, 0.50 (55%) in r²SCAN+rVV10, 0.35 (39%) in optB88-vdW and 0.16 (18%) in RPBE. On average rev-vdW-DF2 put the 7 from the gas 0.56 eV (77%) too low, the 5 splittings on the surface 0.29 eV (31%) too low and the 3 recombinations 0.28 eV (22%) too high. In rev-vdW-DF2, 29 differences between them of over 0.2 eV (0.87 on average) were 58% off, and 86% had the right sign. So rev-vdW-DF2 missed our pass mark (0.2 eV and 25%, with differences under 50% off and 85% right in sign). RPBE met it. Trends between faces are barely tested. No measured case had a halogen, a precursor or a large ligand, or was on Mo or a silicide.", "A random 162 steps were searched again on PET-MAD alone, about three times as hard and from another seed. In rev-vdW-DF2 its top was over 0.1 eV lower (about 14% of a typical barrier) in 24, and that much higher in 11. Only 10 of the lower ones were converged saddles that lead to the products, and those were at most 0.5 eV lower.", "As a test of the program alone, VASP made r²SCAN+rVV10 single points on the same structures for 1099 steps of smaller fragments without spin. Its barriers differed from our DFT code's by a mean 0.004 eV (0.6% of their mean size), and by at most 0.03."], "outcome": "The top is a saddle that was converged on DFT's forces, with a negative curvature along its mode. DFT relaxations from its two sides gave the structures before and after it. Those could stop at 0.05 eV/Å, so either may be a shelf and no true minimum.", "top_above_the_reactants_eV": {"rev-vdW-DF2": 0.53, "r²SCAN+rVV10": 0.5, "optB88-vdW": 0.6, "RPBE": 0.56, "range": "0.10 eV, 18% of their mean size (0.10 eV without RPBE)"}, "reaction_energy_eV": {"rev-vdW-DF2": 0.04, "r²SCAN+rVV10": 0.01, "optB88-vdW": 0.1, "RPBE": 0.09, "range": "0.09 eV, of values near zero (0.09 eV without RPBE)", "signs": "too near zero to tell"}, "rates": {"about": "By transition-state theory, at kT/h over the highest in free energy of the top and the two sides, with no tunnelling, diffusion or count of equivalent paths. Where two fragments meet, a constant is per site, and is to be multiplied by both coverages. The adsorbate's atoms vibrate harmonically on a rigid slab, with imaginary modes and those under 50 cm⁻¹ raised to that, which understates the entropy of what is loosely bound.", "°C": [200, 300, 400], "forward": {"rev-vdW-DF2_zero_point_change_to_the_top_eV": -0.14, "rev-vdW-DF2_prefactor_over_the_top_at_300_°C_per_s": "6.1e+12", "log10_rate_constant_per_s": {"rev-vdW-DF2": [8.6, 9.4, 9.9], "r²SCAN+rVV10": [8.9, 9.6, 10.2], "optB88-vdW": [7.8, 8.7, 9.4], "RPBE": [8.2, 9.1, 9.7], "range": [1.1, 0.9, 0.8], "range_without_RPBE": [1.1, 0.9, 0.8]}}, "backward": {"rev-vdW-DF2_zero_point_change_to_the_top_eV": -0.03, "rev-vdW-DF2_prefactor_over_the_top_at_300_°C_per_s": "5.5e+12", "log10_rate_constant_per_s": {"rev-vdW-DF2": [7.8, 8.7, 9.3], "r²SCAN+rVV10": [7.8, 8.7, 9.3], "optB88-vdW": [7.7, 8.6, 9.2], "RPBE": [7.9, 8.8, 9.4], "range": [0.2, 0.2, 0.2], "range_without_RPBE": [0.1, 0.1, 0.1]}}}, "in_rev-vdW-DF2": {"apart": {"CH3C(O)CHCCHCH*": "C to 2 Ir; C to 1 Ir (×2); C to 3 Ir; O to 1 Ir", "CH3C(O)CHCCHC*": "C to 3 Ir; C to 1 Ir (×2); C to 2 Ir; O to 1 Ir", "H*": "H to 1 Ir"}, "along_the_path": {"before": {"eV_against_the_top_on_the_structures_mesh": -0.51, "parting_C1–H2_Å": 1.1, "bonded": "C to 2 Ir; C to 1 Ir (×2); C to 3 Ir; O to 1 Ir"}, "top": {"eV_against_the_top_on_the_structures_mesh": 0.0, "parting_C1–H2_Å": 1.52, "bonded": "C to 3 Ir; H to 1 Ir; C to 1 Ir (×2); C to 2 Ir; O to 1 Ir"}, "after": {"eV_against_the_top_on_the_structures_mesh": -0.45, "parting_C1–H2_Å": 2.46, "bonded": "C to 3 Ir; H to 1 Ir; C to 1 Ir (×2); C to 2 Ir; O to 1 Ir"}}, "at_the_top": {"bonds_to_the_slab_Å": {"C1–Ir(s)": [1.97, 2.11, 2.14], "H2–Ir(s)": [1.68], "C3–Ir(s)": [2.16], "C5–Ir(s)": [2.04, 2.31], "C6–Ir(s)": [2.18], "O13–Ir(s)": [2.11]}, "own_bonds_Å": {"C1–C3": 1.45, "C3–C5": 1.46, "C5–C6": 1.49, "C6–C8": 1.46, "C8–C9": 1.5, "C8–O13": 1.26}, "bader_charge_e": -0.68, "bader_charges_e": {"C1": -0.35, "C3": -0.06, "C5": -0.18, "C6": -0.11, "C8": 0.83, "C9": 0.01, "O13": -1.06}, "work_function_eV": {"clean": 5.75, "with_it": 4.34}, "d_band_centre_of_the_bonded_atoms_when_clean_eV": -2.13, "largest_move_of_a_slab_atom_Å": 0.22, "wavenumbers_cm-1": "861i 57 112 136 174 255 257 304 352 419 460 487 501 524 551 606 612 664 842 886 950 957 995 1054 1109 1158 1186 1279 1326 1350 1402 1418 1509 1847 2941 2971 3000 3030 3065", "structure_Å": "C1 0.00 0.00 1.35; H2 -1.26 0.68 1.86; C3 0.23 -1.21 2.10; H4 -0.43 -1.55 2.90; C5 1.36 -2.04 1.68; C6 1.39 -3.44 2.17; H7 0.52 -3.70 2.79; C8 2.61 -4.01 2.73; C9 2.53 -4.68 4.07; H10 3.51 -5.03 4.39; H11 2.09 -4.01 4.82; H12 1.85 -5.55 3.97; O13 3.74 -4.03 2.16; Ir(s) -1.59 0.78 0.21; Ir(s) -0.24 -1.68 0.04; Ir(s) 1.22 0.84 0.05; Ir(s) 2.57 -1.57 0.10; Ir(s) 1.17 -4.04 0.08; Ir(s) 3.92 -3.96 0.06"}}, "run_times": ["a search for a fragment's poses with the learned potential PET-MAD (109 atoms): 919 s on 16 vCPUs (Intel Xeon).", "a search for a step's saddles with the learned potential PET-MAD (109 atoms): 1,219 s on 16 vCPUs (AMD EPYC).", "rev-vdW-DF2 search for a saddle and its ends in our DFT code, with the learned potential PET-MAD choosing the steps, 2 runs (109 atoms): 971 to 1,407 s each on 16 vCPUs (AMD EPYC).", "rev-vdW-DF2 relaxation of a slab in our DFT code (96 atoms): 58 s on 16 vCPUs (AMD EPYC).", "rev-vdW-DF2 single point on a slab in our DFT code, with a search for lower electronic states, 3 runs (96 to 109 atoms): 37 to 743 s each on 16 vCPUs (AMD EPYC).", "r²SCAN+rVV10 single point on a slab in our DFT code, with a search for lower electronic states, 2 runs (96 to 109 atoms): 276 to 367 s each on 16 vCPUs (AMD EPYC).", "optB88-vdW single point on a slab in our DFT code, with a search for lower electronic states, 2 runs (96 to 109 atoms): 70 to 135 s each on 16 vCPUs (AMD EPYC).", "RPBE single point on a slab in our DFT code, with a search for lower electronic states, 2 runs (96 to 109 atoms): 52 to 101 s each on 16 vCPUs (AMD EPYC).", "searches for saddles and their ends with a learned potential, and not DFT (109 atoms): 11 s on one shared H100.", "rev-vdW-DF2 force constants of an adsorbate by finite differences in our DFT code, 3 runs (109 atoms): 823 to 1,149 s each on 16 vCPUs (AMD EPYC)."]}